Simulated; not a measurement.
{"step": "cyclo[CH(O)CH2CH2CHCHCH]* + O* → cyclo[CH(O)CH2CHCHCHCH]* + OH*", "face": "Ru(10-15)", "about": "Part of a network of reactions for the thermal atomic layer deposition of Ru on itself. The slab was cut from the crystal at rev-vdW-DF2's lattice (a = 2.711, c = 4.276 Å), and is 7.2 Å thick, with its lowest 50% of atoms held. It has narrow (0001) terraces, between steps of both close-packed sorts. In rev-vdW-DF2's tests of this slab with Cl, CO and an adatom, a finer k-mesh than the energies' moved an energy of adsorption by up to 0.01 eV (0.6%), a wider cell (where the site was the same) by 0.01 eV (0.6%), and more held layers by 0.13 eV (7.0%), where the percentages are of those energies' mean size.", "method": "Plane-wave PAW DFT in our DFT code. rev-vdW-DF2 made the structures and vibrations, from starts that learned potentials proposed, and r²SCAN+rVV10, optB88-vdW and RPBE are single points on those structures. optB88-vdW is close kin to rev-vdW-DF2, so their agreement shows little, and RPBE has no dispersion, so it binds large fragments too weakly. A star marks what is adsorbed. Each fragment is alone in its cell on a clean face, where a film that grows is crowded and rough. Energies are electronic, with no zero-point energy unless they say so. The slab is Ru80, with its lowest 40 atoms held, in a cell of 1.35 nm² by 25 Å, with a dipole correction. Its k-mesh is 2×2 shifted for structures and 3×3 for energies, which are extrapolated from a Gaussian smearing of 0.2 eV. Each energy had a search for lower electronic states. rev-vdW-DF2's also tested for a magnet, and the other methods have spin only where it found one. Wavenumbers are with the slab held still, so by the reduced mass the stretch of a bond to one of its atoms is too low, by up to about half where that atom is much the lighter. Reactants and products are each at their lowest found, and apart, from runs that aren't among those timed here. Atoms count as bonded within 1.22 times the sum of their covalent radii plus 0.1 Å, and hollows of different stacking aren't told apart.", "search": "The learned potential PET-MAD began 18 scans and 40 guesses with the bonds half made, and refined the lowest, which it also tried at 24 other places. Another learned potential climbed from 32 copies of the lowest tops. DFT tried 1 of the lowest paths, and a lower one may exist. Moves between sites and conformers are taken to be faster than the step. One calculator jumped between all these structures, which is the likely cause of any warning on its trajectory's energy.", "known_errors": ["Against 15 barriers of small molecules on Ru, Rh, Ir and NiAl, derived from measurements (three are those of functionals that match molecular beams, one of them RPBE), the mean absolute error was 0.41 eV (46% of the mean size) in rev-vdW-DF2, 0.50 (55%) in r²SCAN+rVV10, 0.35 (39%) in optB88-vdW and 0.16 (18%) in RPBE. On average rev-vdW-DF2 put the 7 from the gas 0.56 eV (77%) too low, the 5 splittings on the surface 0.29 eV (31%) too low and the 3 recombinations 0.28 eV (22%) too high. In rev-vdW-DF2, 29 differences between them of over 0.2 eV (0.87 on average) were 58% off, and 86% had the right sign. So rev-vdW-DF2 missed our pass mark (0.2 eV and 25%, with differences under 50% off and 85% right in sign). RPBE met it. Trends between faces are barely tested. No measured case had a halogen, a precursor or a large ligand, or was on Mo or a silicide.", "A random 162 steps were searched again on PET-MAD alone, about three times as hard and from another seed. In rev-vdW-DF2 its top was over 0.1 eV lower (about 14% of a typical barrier) in 24, and that much higher in 11. Only 10 of the lower ones were converged saddles that lead to the products, and those were at most 0.5 eV lower.", "As a test of the program alone, VASP made r²SCAN+rVV10 single points on the same structures for 1099 steps of smaller fragments without spin. Its barriers differed from our DFT code's by a mean 0.004 eV (0.6% of their mean size), and by at most 0.03."], "outcome": "The top is a saddle that was converged on DFT's forces, with a negative curvature along its mode. DFT relaxations from its two sides gave the structures before and after it. Those could stop at 0.05 eV/Å, so either may be a shelf and no true minimum.", "top_above_the_reactants_eV": {"rev-vdW-DF2": 1.39, "r²SCAN+rVV10": 1.51, "optB88-vdW": 1.47, "RPBE": 1.47, "range": "0.12 eV, 8% of their mean size (0.12 eV without RPBE)"}, "reaction_energy_eV": {"rev-vdW-DF2": -0.09, "r²SCAN+rVV10": -0.16, "optB88-vdW": -0.03, "RPBE": 0.02, "range": "0.18 eV, of values near zero (0.13 eV without RPBE)", "signs": "too near zero to tell"}, "rates": {"about": "By transition-state theory, at kT/h over the highest in free energy of the top and the two sides, with no tunnelling, diffusion or count of equivalent paths. Where two fragments meet, a constant is per site, and is to be multiplied by both coverages. The adsorbate's atoms vibrate harmonically on a rigid slab, with imaginary modes and those under 50 cm⁻¹ raised to that, which understates the entropy of what is loosely bound.", "°C": [200, 300, 400], "forward": {"rev-vdW-DF2_zero_point_change_to_the_top_eV": -0.16, "rev-vdW-DF2_prefactor_over_the_top_at_300_°C_per_s": "8.3e+12", "log10_rate_constant_per_s": {"rev-vdW-DF2": [-0.3, 2.1, 3.7], "r²SCAN+rVV10": [-1.5, 1.1, 2.9], "optB88-vdW": [-1.1, 1.4, 3.1], "RPBE": [-1.1, 1.4, 3.2], "range": [1.2, 1.0, 0.8], "range_without_RPBE": [1.2, 1.0, 0.8]}}, "backward": {"rev-vdW-DF2_zero_point_change_to_the_top_eV": -0.15, "rev-vdW-DF2_prefactor_over_the_top_at_300_°C_per_s": "3.3e+12", "log10_rate_constant_per_s": {"rev-vdW-DF2": [-1.7, 0.8, 2.5], "r²SCAN+rVV10": [-3.7, -0.8, 1.2], "optB88-vdW": [-1.9, 0.6, 2.4], "RPBE": [-1.3, 1.1, 2.8], "range": [2.4, 1.9, 1.6], "range_without_RPBE": [2.0, 1.6, 1.3]}}}, "in_rev-vdW-DF2": {"apart": {"cyclo[CH(O)CH2CH2CHCHCH]*": "O to 3 Ru; C to 1 Ru (×2); C to 2 Ru", "O*": "O to 2 Ru", "OH*": "O to 2 Ru", "cyclo[CH(O)CH2CHCHCHCH]*": "O to 3 Ru; C to 1 Ru (×4)"}, "along_the_path": {"before": {"eV_against_the_top_on_the_structures_mesh": -0.89, "parting_C10–H11_Å": 1.09, "forming_H11–O16_Å": 2.06, "bonded": "O to 2 Ru (×2); C to 1 Ru (×2); C to 2 Ru"}, "top": {"eV_against_the_top_on_the_structures_mesh": 0.0, "parting_C10–H11_Å": 1.44, "forming_H11–O16_Å": 1.15, "bonded": "O to 2 Ru (×2); C to 1 Ru (×3)"}, "after": {"eV_against_the_top_on_the_structures_mesh": -0.21, "parting_C10–H11_Å": 1.99, "forming_H11–O16_Å": 0.99, "bonded": "O to 2 Ru (×2); C to 1 Ru (×2)"}}, "at_the_top": {"bonds_to_the_slab_Å": {"O1–Ru(s)": [2.06, 2.12], "C4–Ru(s)": [2.16], "C6–Ru(s)": [2.52], "C8–Ru(s)": [2.52], "O16–Ru(s)": [1.94, 2.07]}, "own_bonds_Å": {"O1–C2": 1.45, "C2–C4": 1.53, "C4–C6": 1.45, "C6–C8": 1.43, "C8–C10": 1.42, "C2–C13": 1.53, "C10–C13": 1.52, "H11–O16": 1.15}, "bader_charge_e": -1.28, "bader_charges_e": {"O1": -0.96, "C2": 0.47, "C4": -0.14, "C6": -0.16, "C8": -0.09, "C10": -0.13, "C13": 0.05, "O16": -0.93}, "work_function_eV": {"clean": 4.87, "with_it": 4.46}, "d_band_centre_of_the_bonded_atoms_when_clean_eV": -1.43, "largest_move_of_a_slab_atom_Å": 0.14, "wavenumbers_cm-1": "1127i 90 94 131 169 239 258 313 325 348 412 468 520 544 576 584 614 735 770 793 822 856 872 901 949 971 987 1043 1071 1114 1131 1181 1224 1267 1272 1284 1314 1344 1371 1403 1456 2666 2881 2927 2972 2988 3013 3036", "structure_Å": "O1 0.00 0.00 1.64; C2 1.28 0.12 2.31; H3 1.43 -0.84 2.82; C4 2.43 0.33 1.33; H5 3.25 -0.39 1.42; C6 2.86 1.69 1.06; H7 3.92 1.82 0.75; C8 2.27 2.82 1.70; H9 2.74 3.80 1.55; C10 1.34 2.63 2.76; H11 0.07 2.82 2.11; H12 1.24 3.47 3.46; C13 1.20 1.24 3.35; H14 0.26 1.14 3.91; H15 2.02 1.07 4.08; O16 -0.86 2.85 1.44; Ru(s) -0.52 1.34 0.07; Ru(s) -0.19 -1.25 0.02; Ru(s) 1.81 0.28 -0.74; Ru(s) 1.53 2.99 -0.70; Ru(s) -0.77 4.20 0.04"}}, "run_times": ["a search for a fragment's poses with the learned potential PET-MAD (95 atoms): 607 s on 16 vCPUs (AMD EPYC).", "a search for a step's saddles with the learned potential PET-MAD (96 atoms): 1,767 s on 16 vCPUs (AMD EPYC).", "rev-vdW-DF2 search for a saddle and its ends in our DFT code, with the learned potential PET-MAD choosing the steps (96 atoms): 886 s on 16 vCPUs (AMD EPYC).", "rev-vdW-DF2 relaxation of a slab in our DFT code (80 atoms): 45 s on 16 vCPUs (AMD EPYC).", "rev-vdW-DF2 single point on a slab in our DFT code, with a search for lower electronic states, 3 runs (80 to 96 atoms): 31 to 457 s each on 16 vCPUs (AMD EPYC).", "r²SCAN+rVV10 single point on a slab in our DFT code, with a search for lower electronic states, 2 runs (80 to 96 atoms): 170 to 262 s each on 16 vCPUs (AMD EPYC).", "optB88-vdW single point on a slab in our DFT code, with a search for lower electronic states, 2 runs (80 to 96 atoms): 45 to 116 s each on 16 vCPUs (AMD EPYC, Intel Xeon).", "RPBE single point on a slab in our DFT code, with a search for lower electronic states, 2 runs (80 to 96 atoms): 39 to 56 s each on 16 vCPUs (AMD EPYC).", "searches for saddles and their ends with a learned potential, and not DFT (96 atoms): 15 s on one shared H100.", "rev-vdW-DF2 force constants of an adsorbate by finite differences in our DFT code, 3 runs (96 atoms): 739 to 1,119 s each on 16 vCPUs (AMD EPYC, Intel Xeon)."]}